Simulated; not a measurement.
{"formula": "Na2PtH6", "space_group": "Fm-3m", "property": "electric field gradients and quadrupole couplings", "method": {"name": "r²SCAN", "program": "dft", "known_error": "In our tests on 74 crystals, 83 quadrupole couplings of various elements lay typically 10% from the measured ones, and within 25% four times in five, though small ones can be far off."}, "notes": ["The gradients are for atoms at rest. Vzz is the tensor's principal value of largest size. A coupling is the size of eQVzz/h, for the isotope's tabulated quadrupole moment Q (Stone, IAEA, INDC(NDS)-0833, 2021).", "Spin–orbit coupling is left out, which can move the gradients at and beside Pt. In our tests it moved some heavy elements' by next to nothing, and Bi's in Bi₂Se₃ by over half.", "Our tests had no ²H.", "The remaining notes are on the crystal's structure and ground state.", "The gap in r²SCAN is typically 20 to 30% too narrow, by our tests.", "With spin–orbit coupling a gap in r²SCAN is usually too narrow, so it needn't be nearer the real one than the gap without."], "values": {"sites": {"Na": {"Vzz_1e21_V_per_m2": 0.0}, "Pt": {"Vzz_1e21_V_per_m2": 0.0}, "H": {"Vzz_1e21_V_per_m2": 1.26, "asymmetry": 0.0, "Vzz_axis": "along ⟨100⟩ (towards a neighbouring Pt)", "isotope": "2H", "quadrupole_coupling_size_MHz": 0.087, "highest_NQR_line_MHz": 0.065}}}, "structure": {"cell": {"a": 7.266}, "sites": [["Na", "8c", 0.25, 0.25, 0.25], ["Pt", "4a", 0, 0, 0], ["H", "24e", 0.2251, 0, 0]], "relaxed_in": "r²SCAN", "starting_structure": "a calculated one from the Materials Project"}, "ground_state": {"method": "r²SCAN", "program": "dft", "energy_above_hull_meV_per_atom": 0, "magnetic_order": "none"}, "notes_on_the_results": {"notes": ["Among the atoms of H, Vzz lies along 3 different directions."]}, "run_times": {"this_property": ["r²SCAN single point with electric field gradients (9 atoms, 432 k-points): 4 s on 4 vCPUs (AMD EPYC)."]}}